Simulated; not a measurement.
{"formula": "NbMnFeSi", "space_group": "F-43m", "property": "spin–orbit splittings at the band edges", "method": {"name": "r²SCAN with spin–orbit coupling", "program": "dft", "known_error": "In our tests on 11 semiconductors with no atom heavier than tellurium, r²SCAN's split-off energies were typically 5% under the measured ones (in Carrier and Wei, arXiv:cond-mat/0403409), while its gaps are usually too narrow, and its spin splittings have had only one test against measurement (Sakano et al., arXiv:1205.3005)."}, "notes": ["The bands, and so the gap, were made self-consistent with spin–orbit coupling, with no atom moved.", "The remaining notes are on the crystal's structure and ground state.", "r²SCAN puts the magnetic metals Cr, Fe and Co too low in energy beside many of their compounds, so one that has been made can seem unstable, most of all where that element is among its competing phases.", "In an intermetallic compound, boride, carbide or silicide of a transition metal, the gap in r²SCAN can be too wide as well as too narrow."], "structure": {"cell": {"a": 5.8}, "sites": [["Nb", "4a", 0, 0, 0], ["Mn", "4c", 0.25, 0.25, 0.25], ["Fe", "4d", 0.75, 0.75, 0.75], ["Si", "4b", 0.5, 0.5, 0.5]], "relaxed_in": "r²SCAN", "starting_structure": "a calculated one from the Open Quantum Materials Database"}, "values": {"r²SCAN_gap_without_the_coupling_eV": 0.19, "r²SCAN_gap_with_the_coupling_eV": 0.16, "valence_top_at": "Γ", "conduction_bottom_at": "X", "valence_split_off_energy_eV": 0.049, "valence_spin_splitting_meV": 0, "valence_spin_splitting_coefficient_α_eV_Å": "under 0.05", "conduction_spin_splitting_meV": 0, "conduction_spin_splitting_coefficient_α_eV_Å": "under 0.05"}, "ground_state": {"method": "r²SCAN", "program": "dft", "energy_above_hull_meV_per_atom": 191, "magnetic_order": "none"}, "notes_on_the_results": {"notes": ["Without the coupling, the valence edge at Γ is a threefold level. With it, the edge there is twofold, counting spins, and a fourfold level lies 49 meV lower, which is the split-off energy. The coupling has the reverse of its sign in p orbitals, so papers often give this energy a minus sign.", "Without the coupling, the conduction edge isn't a threefold level that lies clear of the other bands, so it gets no split-off energy.", "Spins at the valence edge: the band's two branches lie within 1 meV of each other. Near Γ they have no splitting that is linear in k, or one with a coefficient under 0.05 eV Å.", "Spins at the conduction edge: the band's two branches lie within 1 meV of each other. Near X they have no splitting that is linear in k, or one with a coefficient under 0.05 eV Å. The fit gives about 0.011, which is too small to be resolved here."]}, "run_times": {"this_property": ["r²SCAN+SOC single point with band energies (4 atoms, 7×7×7 k-mesh, with a search for the band edges over many further k-points): 11 s on 4 vCPUs (AMD EPYC)."]}}